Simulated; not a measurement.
{"step": "SiCl3* → SiCl2* + Cl*", "face": "Mo₅Si₃(110)", "about": "Part of a network of reactions for the thermal atomic layer deposition of Mo5Si3 on itself. The slab was cut from the crystal at rev-vdW-DF2's lattice (a = 9.661, c = 4.905 Å), and is 6.8 Å thick, with its lowest 39% of atoms held and Si outermost. In rev-vdW-DF2 it had the lowest surface energy of 18 endings of 3 low-index faces that aren't polar, each in its smallest cell, at chemical potentials midway between those of the film's equilibria with its two neighbouring solids. In rev-vdW-DF2's tests of this slab with Cl, CO and an adatom, a finer k-mesh than the energies' moved an energy of adsorption by up to 0.01 eV (0.7%), a wider cell (where the site was the same) by 0.010 eV (0.5%), and more held layers by 0.11 eV (5.8%), where the percentages are of those energies' mean size.", "method": "Plane-wave PAW DFT in our DFT code. rev-vdW-DF2 made the structures and vibrations, from starts that learned potentials proposed, and r²SCAN+rVV10, optB88-vdW and RPBE are single points on those structures. optB88-vdW is close kin to rev-vdW-DF2, so their agreement shows little, and RPBE has no dispersion, so it binds large fragments too weakly. A star marks what is adsorbed. Each fragment is alone in its cell on a clean face, where a film that grows is crowded and rough. Energies are electronic, with no zero-point energy unless they say so. The slab is Mo30Si24, with its lowest 21 atoms held, in a cell of 1.01 nm² by 22.5 Å, with a dipole correction. Its k-mesh is 2×2 shifted for structures and 3×3 for energies, which are extrapolated from a Gaussian smearing of 0.2 eV. Each energy had a search for lower electronic states. rev-vdW-DF2's also tested for a magnet, and the other methods have spin only where it found one. Wavenumbers are with the slab held still, so by the reduced mass the stretch of a bond to one of its atoms is too low, by up to about half where that atom is much the lighter. Reactants and products are each at their lowest found, and apart, from runs that aren't among those timed here. Atoms count as bonded within 1.22 times the sum of their covalent radii plus 0.1 Å, and hollows of different stacking aren't told apart.", "search": "The learned potential PET-MAD began 18 scans and 40 guesses with the bonds half made, and refined the lowest, which it also tried at 24 other places. Another learned potential climbed from 32 copies of the lowest tops. DFT tried 2 of the lowest paths, and a lower one may exist. Moves between sites and conformers are taken to be faster than the step. One calculator jumped between all these structures, which is the likely cause of any warning on its trajectory's energy.", "known_errors": ["Against 15 barriers of small molecules on Ru, Rh, Ir and NiAl, derived from measurements (three are those of functionals that match molecular beams, one of them RPBE), the mean absolute error was 0.41 eV (46% of the mean size) in rev-vdW-DF2, 0.50 (55%) in r²SCAN+rVV10, 0.35 (39%) in optB88-vdW and 0.16 (18%) in RPBE. On average rev-vdW-DF2 put the 7 from the gas 0.56 eV (77%) too low, the 5 splittings on the surface 0.29 eV (31%) too low and the 3 recombinations 0.28 eV (22%) too high. In rev-vdW-DF2, 29 differences between them of over 0.2 eV (0.87 on average) were 58% off, and 86% had the right sign. So rev-vdW-DF2 missed our pass mark (0.2 eV and 25%, with differences under 50% off and 85% right in sign). RPBE met it. Trends between faces are barely tested. No measured case had a halogen, a precursor or a large ligand, or was on Mo or a silicide.", "A random 162 steps were searched again on PET-MAD alone, about three times as hard and from another seed. In rev-vdW-DF2 its top was over 0.1 eV lower (about 14% of a typical barrier) in 24, and that much higher in 11. Only 10 of the lower ones were converged saddles that lead to the products, and those were at most 0.5 eV lower.", "As a test of the program alone, VASP made r²SCAN+rVV10 single points on the same structures for 1099 steps of smaller fragments without spin. Its barriers differed from our DFT code's by a mean 0.004 eV (0.6% of their mean size), and by at most 0.03."], "outcome": "The top is a saddle that was converged on DFT's forces, with a negative curvature along its mode. DFT relaxations from its two sides gave the structures before and after it. Those could stop at 0.05 eV/Å, so either may be a shelf and no true minimum.", "top_above_the_reactants_eV": {"rev-vdW-DF2": 0.31, "r²SCAN+rVV10": 0.33, "optB88-vdW": 0.32, "RPBE": 0.19, "range": "0.14 eV, 49% of their mean size (0.02 eV without RPBE)"}, "reaction_energy_eV": {"rev-vdW-DF2": -0.82, "r²SCAN+rVV10": -0.86, "optB88-vdW": -0.83, "RPBE": -0.8, "range": "0.06 eV, 7% of their mean size (0.04 eV without RPBE)", "signs": "agree"}, "rates": {"about": "By transition-state theory, at kT/h over the highest in free energy of the top and the two sides, with no tunnelling, diffusion or count of equivalent paths. Where two fragments meet, a constant is per site, and is to be multiplied by both coverages. The adsorbate's atoms vibrate harmonically on a rigid slab, with imaginary modes and those under 50 cm⁻¹ raised to that, which understates the entropy of what is loosely bound.", "°C": [200, 300, 400], "forward": {"rev-vdW-DF2_zero_point_change_to_the_top_eV": -0.02, "rev-vdW-DF2_prefactor_over_the_top_at_300_°C_per_s": "5.5e+12", "log10_rate_constant_per_s": {"rev-vdW-DF2": [9.7, 10.2, 10.6], "r²SCAN+rVV10": [9.4, 10.0, 10.5], "optB88-vdW": [9.5, 10.1, 10.5], "RPBE": [10.9, 11.2, 11.5], "range": [1.5, 1.2, 1.0], "range_without_RPBE": [0.3, 0.2, 0.1]}}, "backward": {"rev-vdW-DF2_zero_point_change_to_the_top_eV": -0.01, "rev-vdW-DF2_prefactor_over_the_top_at_300_°C_per_s": "3.8e+12", "log10_rate_constant_per_s": {"rev-vdW-DF2": [0.7, 2.8, 4.2], "r²SCAN+rVV10": [0.0, 2.3, 3.8], "optB88-vdW": [0.5, 2.6, 4.1], "RPBE": [2.1, 4.0, 5.2], "range": [2.1, 1.7, 1.4], "range_without_RPBE": [0.7, 0.5, 0.4]}}}, "in_rev-vdW-DF2": {"apart": {"SiCl3*": "Cl to 1 Mo; Si to 1 Mo", "Cl*": "Cl to 2 Mo", "SiCl2*": "Si to 2 Mo"}, "along_the_path": {"before": {"eV_against_the_top_on_the_structures_mesh": -0.29, "parting_Si2–Cl4_Å": 2.1, "bonded": "Si to 1 Mo; Cl to 1 Mo"}, "top": {"eV_against_the_top_on_the_structures_mesh": 0.0, "parting_Si2–Cl4_Å": 2.43, "bonded": "Si to 1 Mo; Cl to 1 Si"}, "after": {"eV_against_the_top_on_the_structures_mesh": -0.53, "parting_Si2–Cl4_Å": 4.03, "bonded": "Si to 2 Mo; Cl to 1 Si"}}, "at_the_top": {"bonds_to_the_slab_Å": {"Si2–Mo(s)": [2.45], "Cl4–Si(s)": [2.34]}, "own_bonds_Å": {"Cl1–Si2": 2.08, "Si2–Cl3": 2.09, "Si2–Cl4": 2.43}, "bader_charge_e": -0.55, "bader_charges_e": {"Cl1": -0.73, "Si2": 1.58, "Cl3": -0.73, "Cl4": -0.66}, "work_function_eV": {"clean": 4.92, "with_it": 5.2}, "d_band_centre_of_the_bonded_atoms_when_clean_eV": -0.32, "largest_move_of_a_slab_atom_Å": 0.13, "wavenumbers_cm-1": "12i 33 57 67 103 123 150 172 230 272 493 506", "structure_Å": "Cl1 0.00 0.00 2.79; Si2 -1.16 1.18 1.53; Cl3 -3.00 1.27 2.51; Cl4 -0.42 3.36 2.33; Mo(s) -0.76 1.34 -0.88; Si(s) -0.27 3.73 0.03"}}, "run_times": ["a search for a fragment's poses with the learned potential PET-MAD (58 atoms): 468 s on 16 vCPUs (Intel Xeon).", "a search for a step's saddles with the learned potential PET-MAD (58 atoms): 817 s on 16 vCPUs (AMD EPYC).", "rev-vdW-DF2 search for a saddle and its ends in our DFT code, with the learned potential PET-MAD choosing the steps (58 atoms): 280 s on 16 vCPUs (AMD EPYC).", "rev-vdW-DF2 relaxation of a slab in our DFT code (54 atoms): 20 s on 16 vCPUs (AMD EPYC).", "rev-vdW-DF2 single point on a slab in our DFT code, with a search for lower electronic states, 3 runs (54 to 58 atoms): 14 to 278 s each on 16 vCPUs (AMD EPYC, Intel Xeon).", "r²SCAN+rVV10 single point on a slab in our DFT code, with a search for lower electronic states, 2 runs (54 to 58 atoms): 53 to 105 s each on 16 vCPUs (AMD EPYC, Intel Xeon).", "optB88-vdW single point on a slab in our DFT code, with a search for lower electronic states, 2 runs (54 to 58 atoms): 19 to 53 s each on 16 vCPUs (AMD EPYC, Intel Xeon).", "RPBE single point on a slab in our DFT code, with a search for lower electronic states, 2 runs (54 to 58 atoms): 16 to 58 s each on 16 vCPUs (AMD EPYC, Intel Xeon).", "searches for saddles and their ends with a learned potential, and not DFT (58 atoms): 19 s on one shared H100.", "rev-vdW-DF2 force constants of an adsorbate by finite differences in our DFT code (58 atoms): 272 s on 16 vCPUs (AMD EPYC)."]}